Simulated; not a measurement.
{"formula": "C9H6F3N", "space_group": "P2_1/c", "property": "Bader charges", "method": {"name": "r²SCAN+rVV10, with Bader's analysis of the density", "program": "our DFT code", "known_error": "In our tests on over 100 crystals, our DFT code's and VASP's mean charges of an element differed by 0.01 e in the median, and by about 0.3 e at most, in perchlorates, where our DFT code's match a calculation with all the electrons."}, "notes": ["Sites are numbered by element in the order of the structure's list, and are given only where an element's atoms differ by 0.05 e or more.", "A Bader charge is not an oxidation state: in a salt it's usually smaller, and in an alloy it also counts how the atoms share the space.", "Our own script averages the atoms' charges, and gives any maximum of the density on a bond between two like atoms of a non-metal or metalloid to those atoms.", "The remaining notes are on the crystal's structure and ground state.", "In a crystal of molecules, the gap in r²SCAN+rVV10 was typically 35 to 45% narrower than by G₀W₀ in our tests."], "values": {"mean_charges_e": {"C": 0.31, "H": 0.1, "N": -1.31, "F": -0.68}, "charges_of_unlike_sites_e": {"C1": 0.96, "C2": 0.09, "C3": -0.02, "C4": -0.02, "C5": -0.02, "C6": -0.01, "C7": -0.01, "C8": -0.03, "C9": 1.81, "H1": 0.13, "H2": 0.07, "H3": 0.1, "H4": 0.12, "H5": 0.09, "H6": 0.09}, "mean_basin_volumes_Å3": {"C": 9.5, "H": 5.9, "N": 21.3, "F": 14.8}}, "structure": {"cell": {"a": 11.512, "b": 5.53, "c": 16.153, "beta": 133.32}, "sites": [["C", "4e", 0.0643, 0.1864, 0.3758], ["C", "4e", 0.1446, 0.0818, 0.9181], ["C", "4e", 0.1779, 0.1445, 0.09], ["C", "4e", 0.2089, 0.0121, 0.0337], ["C", "4e", 0.2339, 0.0647, 0.1936], ["C", "4e", 0.2982, 0.7004, 0.5828], ["C", "4e", 0.3196, 0.65, 0.7404], ["C", "4e", 0.3531, 0.7176, 0.1855], ["C", "4e", 0.3815, 0.7339, 0.8524], ["H", "4e", 0.0608, 0.5574, 0.356], ["H", "4e", 0.1082, 0.1904, 0.5531], ["H", "4e", 0.2082, 0.1698, 0.236], ["H", "4e", 0.2407, 0.0845, 0.9193], ["H", "4e", 0.3234, 0.6967, 0.0396], ["H", "4e", 0.4206, 0.551, 0.2225], ["N", "4e", 0.0005, 0.0016, 0.342], ["F", "4e", 0.2889, 0.6615, 0.8705], ["F", "4e", 0.3941, 0.5233, 0.3637], ["F", "4e", 0.4699, 0.1465, 0.5593]], "relaxed_in": "r²SCAN+rVV10", "starting_structure": "a measured one from the Crystallography Open Database"}, "ground_state": {"method": "r²SCAN+rVV10", "program": "our DFT code", "energy_above_hull_meV_per_atom": 321, "magnetic_order": "none"}, "notes_on_the_results": {"notes": ["The remaining notes are on the crystal's structure and ground state.", "Its volume ends 7% smaller than in the measured structure from which it began. The calculation leaves out thermal and zero-point expansion."]}, "run_times": {"this_property": ["Our DFT code, r²SCAN+rVV10 single point with Bader charges (76 atoms, 60 k-points): 77 s on 16 vCPUs (Intel Xeon)."]}}